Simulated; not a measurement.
{"formula": "K2Li2ThTe4", "space_group": "C2/m", "property": "effective masses", "method": {"name": "r²SCAN+rVV10 without spin–orbit coupling or phonons, as the bare bands' conductivity masses, averaged over each edge's carriers at 300 K", "program": "Our DFT code and BoltzTraP2 26.3.1", "known_error": "We have no test on the bands of thorium, whose masses depend strongly on the functional."}, "notes": ["A carrier's mass is the harmonic mean over directions.", "The distance to the next band is the least at one k-point, among the states within 0.1 eV of the edge.", "Values are capped at 50 mₑ. A heavier mass is only rough, and the interpolation's noise can make it far too light.", "In reality an actinide's 5f bands are much changed by spin–orbit coupling and by correlation, which are left out, so the figures for any edge that is made of them are only a rough guide.", "The remaining notes are on the crystal's structure and ground state.", "The gap in r²SCAN+rVV10 is typically 20 to 30% too narrow, by our tests.", "With spin–orbit coupling a gap in r²SCAN+rVV10 is usually too narrow, so it needn't be nearer the real one than the gap without."], "values": {"electron_mass_mₑ": 0.69, "electron_masses_by_direction_mₑ": {"along b": 0.43, "along c": 0.49, "normal to the bc plane": "over 50"}, "electron_density_of_states_mass_mₑ": 1.7, "effective_density_of_conduction_states_at_300_K_per_cm3": 5.5e+19, "conduction_bottom_at": "Γ", "distance_to_the_next_conduction_band_eV": 0.87, "hole_mass_mₑ": 1.0, "hole_masses_by_direction_mₑ": {"along b": 0.69, "at 20° from [10−1]": 1.1, "at 19° from [101]": 1.9}, "hole_density_of_states_mass_mₑ": 2.9, "effective_density_of_valence_states_at_300_K_per_cm3": 1.3e+20, "valence_top_at": "Γ", "distance_to_the_next_valence_band_eV": 0.01}, "structure": {"cell": {"a": 16.547, "b": 4.558, "c": 8.337, "beta": 110.82}, "sites": [["K", "4i", 0.1375, 0, 0.563], ["Li", "4i", 0.3164, 0, 0.009], ["Th", "2a", 0, 0, 0], ["Te", "4i", 0.2008, 0, 0.1885], ["Te", "4i", 0.484, 0, 0.2471]], "relaxed_in": "r²SCAN+rVV10", "starting_structure": "a calculated one from the Alexandria database"}, "ground_state": {"method": "r²SCAN+rVV10", "program": "our DFT code", "energy_above_hull_meV_per_atom": 3, "magnetic_order": "none"}, "repeats": [{"of": "a calculation of effective masses", "report": ["Carrier masses, on the structure that our DFT code relaxed, by BoltzTraP2 on VASP's bands in r²SCAN+rVV10 without spin–orbit coupling, whose gap is 1.77 eV. They are averaged over the carriers in all of a band edge's valleys at 300 K, with one relaxation time.", "Electrons, whose edge lies at Γ: 0.42 mₑ along b, 0.49 along c and 590 normal to the bc plane, with a harmonic mean of 0.68. Their density-of-states mass, with all bands and valleys, is 1.67 mₑ. At the edge's own wavevector, the next band lies 1.01 eV higher. Among the states within 0.1 eV of the edge, that vertical distance falls to about 0.88 eV.", "Holes, whose edge lies at Γ: 0.69 mₑ along b, 1.07 at 20° from [10−1] and 1.85 at 18° from [101], with a harmonic mean of 1.02. Their density-of-states mass, with all bands and valleys, is 2.91 mₑ. At the edge's own wavevector, the next band lies 0.08 eV lower. Among the states within 0.1 eV of the edge, that vertical distance falls to about 0.02 eV.", "A mass over 50 mₑ is only rough, and the interpolation's noise can make it far too light.", "Each run chooses its own uniform k-mesh, which here has 200 points, so part of any difference from another run may be the mesh's.", "In reality an actinide's 5f bands are much changed by spin–orbit coupling and by correlation, which are left out, so the figures for any edge that is made of them are only a rough guide."], "run_times": {"this_calculation": ["BoltzTraP2, band interpolation and Boltzmann transport (9 atoms, 5 bands, 575 irreducible k-points): 7 s on 4 vCPUs (Intel Xeon)."]}}], "notes_on_the_results": {"notes": ["Electrons, whose edge lies at Γ: 0.43 mₑ along b, 0.49 along c and 540 normal to the bc plane, with a harmonic mean of 0.69. Their density-of-states mass, with all bands and valleys, is 1.68 mₑ. At the edge's own wavevector, the next band lies 1.00 eV higher. Among the states within 0.1 eV of the edge, that vertical distance falls to about 0.87 eV."]}, "run_times": {"this_property": ["Our DFT code, r²SCAN+rVV10 single point with band energies, 5 runs (9 atoms, 36 k-points): from 8 s (bands at 58 k-points) to 15 s (bands at 320 k-points) on 16 vCPUs, summing to 55 s.", "BoltzTraP2, band interpolation and Boltzmann transport (9 atoms, 5 bands, 579 irreducible k-points): 6 s on 4 vCPUs (Intel Xeon).", "Together these used 15 vCPU-minutes."]}}